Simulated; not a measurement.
{"material": "amorphous Zr₅₇Al₃₃Hf₁₀ oxide", "nominal_atomic_percent": {"Al": 11.64, "Hf": 3.53, "O": 64.73, "Zr": 20.11}, "how_its_cells_were_made": "The learned potential PET-MAD-S 1.6 cooled 6 melts of about 100 atoms (starting temperature 3600 to 4200 K) at 78 to 93 K/ps, with its pressure corrected to DFT's, to 45% of their starting temperature, and then to 300 K in a few ps. VASP, in r²SCAN+rVV10 without spin, then relaxed each glass's atoms and volume at 0 K. Springs kept the hot anions from pairing. So fast a quench leaves more disorder than a real glass has, and the composition may really crystallise or unmix.", "cell": "Number 2 of 6. One cell's values scatter about the glass's.", "atoms_in_the_cell": {"Al": 12, "Hf": 4, "O": 66, "Zr": 20}, "structure": {"method": "A learned potential's quench, last relaxed in r²SCAN+rVV10 by our DFT code.", "cubic_cell_side_angstrom": 10.704, "positions_angstrom": {"Al": [[5.05, 3.66, 8.17], [7.87, 5.05, 8.01], [8.17, 5.62, 2.14], [9.24, 10.24, 8.57], [8.78, 8.05, 3.53], [0.15, 9.36, 0.07], [1.38, 8.68, 8.1], [4.2, 5.1, 5.33], [7.04, 5.68, 4.94], [5.01, 7.82, 4.63], [9.19, 2.88, 1.35], [2.37, 0.56, 10.62]], "Hf": [[8.03, 1.89, 6.9], [1.44, 6.51, 4.64], [6.35, 4.05, 0.13], [8.13, 7.41, 10.48]], "O": [[0.13, 5.39, 6.14], [3.4, 4.38, 8.56], [6.88, 5.8, 0.94], [7.72, 0.38, 8.46], [6.59, 0.36, 0.48], [5.76, 8.8, 5.89], [4.89, 7.56, 2.93], [8.42, 8.29, 1.59], [8.79, 3.53, 7.96], [0.69, 7.79, 0.53], [6.2, 2.26, 7.83], [6.31, 2.88, 1.73], [0.85, 3.21, 7.34], [5.45, 6.31, 5.37], [3.19, 8.29, 8.24], [8.96, 2.87, 5.21], [9.27, 8.99, 9.82], [0.33, 1.16, 5.83], [9.6, 9.91, 3.49], [1.38, 10.07, 3.85], [9.83, 10.54, 0.91], [8.71, 6.43, 8.72], [7.21, 9.11, 3.5], [6.58, 0.75, 3.14], [0.93, 4.71, 3.78], [7.82, 6.49, 3.61], [0.03, 2.55, 0.63], [2.98, 2.08, 1.16], [4.45, 4.81, 0.45], [4.93, 2.66, 9.89], [9.37, 5.95, 0.85], [10.15, 1.11, 8.51], [1.3, 9.95, 9.47], [8.02, 5.71, 6.38], [0.79, 6.99, 8.15], [4.07, 0.02, 10.44], [10.16, 9.18, 7.49], [4.79, 3.85, 6.4], [6.59, 1.77, 5.43], [2.75, 5.79, 6.07], [8.88, 1.51, 2.42], [3.44, 1.15, 7.11], [8.53, 0.12, 5.97], [1.65, 10.33, 1.27], [3.33, 8.39, 4.87], [8.91, 8.23, 5.37], [4.23, 2.25, 3.4], [2.12, 4.79, 1.39], [6.46, 4.23, 4.23], [4.3, 10.25, 2.46], [8.36, 3.27, 10.54], [2.49, 3.01, 5.13], [8.73, 4.03, 2.58], [0.75, 2.26, 3.35], [4.67, 0.13, 5.12], [1.77, 9.92, 6.81], [0.64, 7.93, 5.7], [3.53, 7.86, 0.68], [6.33, 4.75, 8.8], [3.7, 5.0, 3.62], [5.15, 10.0, 8.2], [2.19, 7.06, 2.78], [10.37, 7.06, 3.28], [0.98, 4.5, 9.62], [6.29, 8.04, 10.0], [1.91, 1.89, 9.5]], "Zr": [[9.7, 7.07, 6.82], [3.87, 9.7, 6.6], [5.89, 0.8, 9.24], [7.42, 2.65, 3.66], [0.25, 3.26, 5.23], [4.96, 1.22, 1.71], [10.5, 9.83, 5.42], [10.28, 2.98, 9.41], [1.62, 5.18, 7.72], [4.43, 8.68, 9.81], [6.76, 10.31, 4.99], [3.95, 6.22, 1.86], [0.2, 0.51, 2.53], [2.83, 9.09, 2.79], [7.93, 10.32, 1.89], [0.5, 6.25, 1.62], [2.8, 3.67, 10.42], [2.48, 3.34, 3.02], [1.45, 1.16, 7.54], [4.32, 2.07, 5.44]]}}, "density": {"method": "The volume that VASP's r²SCAN+rVV10 gave after the learned potential's quench.", "known_error": "It was 4% from the measured density (root mean square) in 45 oxide glasses and dense films.", "g_per_cm3": 5.3}, "thermal_conductivity": {"method": "Calculated by the harmonic theory of Allen and Feldman, in r²SCAN+rVV10 without spin, by our plane-wave PAW DFT code. That relaxed the cell's atoms again at its volume, to 0.003 eV/Å, and found its force constants by perturbation theory, at 500 eV and Γ. They were interpolated to 4×4×4 wavevectors, with the long-ranged forces of the Born charges. A mode's diffusivity sums its couplings to the others by the heat flux, and we gave that sum's delta function a Gaussian's standard deviation of 1.2 meV, which is four spacings of the lower half of the modes. The modes have Bose–Einstein statistics, and the structure is frozen at every temperature. Anharmonicity, the long free paths of sound waves, any electrons' heat and a film's interfaces are left out.", "known_error": "It usually reads low, and it failed its check on films. For about 55 bulk oxide glasses at room temperature, it gave a median 0.8 of the measured value, and 0.65 to 1.1 for eight in ten. About a quarter of those were measured as diffusivities, which we multiplied by our own heat capacities. For 19 oxide and nitride films the median was 0.8 too, but that range was 0.5 to 1.6, and it predicted the changes between one laboratory's films no better than assuming none. In–Zn and In–Ga–Zn oxides read 0.45 to 0.75, and no oxide of Hf or Zr could be checked. Other temperatures are nearly unchecked, and the cold values can be much lower still, as Si₃N₄'s was at 100 K.", "at_300_k_w_per_m_k": 1.02, "along_x_y_and_z_at_300_k_w_per_m_k": [0.99, 1.01, 1.05], "by_temperature_w_per_m_k": {"100 K": 0.451, "150 K": 0.661, "200 K": 0.82, "250 K": 0.936, "300 K": 1.02, "400 K": 1.12, "500 K": 1.18, "600 K": 1.22}}, "dielectric_response": {"method": "Perturbation theory in r²SCAN+rVV10 by our DFT code, on a shifted 2×2×2 mesh, with the ions' part from the harmonic modes at Γ. One soft mode can dominate that part in a cell.", "known_error": "These weren't themselves checked against measurements. In 356 oxide cells both constants were a median 2% above those of a method in VASP, whose static constant erred by about 25% against measured oxides. That one was 1.6 to 1.8 times too high for five of nine films with much La or Zr, and only 0.4 to 0.6 of the four highest measured constants, those of Nb₂O₅, SrTa₂O₆, LaLuO₃ and a bismuth borate.", "electronic_dielectric_constant": 4.08, "static_dielectric_constant": 18.3, "mean_born_charges_e": {"Al": 3.01, "Hf": 5.07, "O": -2.34, "Zr": 4.91}}, "run_times": ["r²SCAN+rVV10 relaxation, perturbation theory with a field and Allen–Feldman sums in our DFT code (102 atoms): 544 s on 16 vCPUs (AMD EPYC)."]}